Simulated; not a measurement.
{"formula": "Sr3CaIr", "space_group": "C2/c", "property": "relaxed structure and formation energy", "method": {"name": "r²SCAN+rVV10", "program": "our DFT code", "known_error": "On crystals of molecules or chains in our tests, it missed measured formation enthalpies by 0.07 eV per atom and volumes by 3% on average. Its competing phases and elements may have used any of our builds. Put on one zero, their energies agreed within 0.13 meV per atom in nine of ten, but about one magnetic run in fifty ended in another state."}, "notes": ["A learned potential took the relaxation's first steps, and DFT finished it. No distortion of lower symmetry was looked for, except any that an order of spins or orbitals brings, so the crystal may be unstable against one.", "The values with spin–orbit coupling rest on a further run, with no atom moved. All the others leave it out. In our tests on six compounds, our DFT code and VASP differed by 0.01 eV per atom on average in the coupling's effect on the formation energy.", "The hull is built from a list of measured and predicted phases of these elements, in the same method. Most of those were relaxed by a learned potential and then loosely by DFT, which in a few left the potential's cell as it was.", "In our tests the cohesive energies of 22 transition metals missed by 0.4 eV per atom on average, and a compound carries its elements' errors in proportion.", "The states at the Fermi level are averaged over about 0.1 eV.", "A label such as Sr1 counts that element's sites, in the structure's order.", "The formation energy is relative to fcc Sr (ferromagnetic in r²SCAN+rVV10, unlike the real metal; the moments lower that metal by about 8 meV per Sr atom), fcc Ca and fcc Ir.", "Our list of phases has no other structure of this formula, so none was compared."], "caution": "Some of these results are doubtful; see the notes after them.", "structure": {"cell": {"a": 13.717, "b": 8.921, "c": 13.703, "beta": 98.64}, "sites": [["Sr", "8f", 0.1118, 0.235, 0.1373], ["Sr", "8f", 0.1204, 0.4555, 0.8742], ["Sr", "8f", 0.1374, 0.2451, 0.6125], ["Ca", "8f", 0.131, 0.0486, 0.8756], ["Ir", "4c", 0.25, 0.25, 0], ["Ir", "4e", 0, 0.7716, 0.25]], "relaxed_in": "r²SCAN+rVV10", "before_relaxation": {"source": "a calculated one from the Alexandria database", "space_group": "C2/c", "cell": {"a": 13.784, "b": 8.998, "c": 13.758, "beta": 98.65}, "sites": [["Sr", "8f", 0.1115, 0.2348, 0.1377], ["Sr", "8f", 0.12, 0.456, 0.874], ["Sr", "8f", 0.1378, 0.2445, 0.6121], ["Ca", "8f", 0.1312, 0.0481, 0.8758], ["Ir", "4c", 0.25, 0.25, 0], ["Ir", "4e", 0, 0.772, 0.25]]}}, "values": {"formation_energy_eV_per_atom": -0.123, "energy_above_hull_meV_per_atom": 67, "cohesive_energy_eV_per_atom": 3.25, "band_gap_eV": 0.0, "states_at_fermi_level_per_eV_per_atom": 0.55, "unenhanced_sommerfeld_coefficient_mJ_per_K2_per_mol_of_atoms": 1.3, "density_g_per_cm3": 3.97, "volume_Å3_per_atom": 41.44, "magnetic_order": "none", "formation_energy_with_spin_orbit_eV_per_atom": -0.096, "band_gap_with_spin_orbit_eV": 0.0, "states_at_fermi_level_with_spin_orbit_per_eV_per_atom": 0.56, "dimensions_of_bonding": 1, "is_polar": false, "nearest_neighbours_Å": {"Ca–Ir": 2.8, "Sr–Ir": 2.86}, "neighbours": {"Sr1": "1 Ir at 2.87 Å", "Sr2": "2 Ir at 2.93 and 2.98 Å (98° apart)", "Sr3": "1 Ir at 2.86 Å", "Ca": "2 Ir at 2.80 and 2.82 Å (105° apart)", "Ir1": "2 Ca at 2.82 Å and 4 Sr (2 at 2.87 and 2 at 2.93 Å)", "Ir2": "2 Ca at 2.80 Å and 4 Sr (2 at 2.86 and 2 at 2.98 Å)"}, "shortest_distances_of_other_pairs_Å": {"Sr–Ca": 3.63}, "lowest_mixture_of_other_formulas": [{"formula": "Sr6Ir", "space_group": "Pnma", "share_of_atoms": 0.7, "formation_energy_eV_per_atom": -0.128, "structure_is_from": "Alexandria"}, {"formula": "Ca3Ir", "space_group": "Pnma", "share_of_atoms": 0.24, "formation_energy_eV_per_atom": -0.29, "structure_is_from": "Alexandria"}, {"formula": "CaIr2", "space_group": "P6_3/mmc", "share_of_atoms": 0.06, "formation_energy_eV_per_atom": -0.51, "structure_is_by_analogy": true}], "energy_above_that_mixture_meV_per_atom": 67}, "notes_on_the_results": {"notes": ["The strongest bonds, judged by their lengths, form chains, and the shortest contact between those is Sr–Ca at 4.11 Å.", "No moments survive from a start with parallel spins.", "The Sr–Ca contact of 4.11 Å isn't counted as a bond, but is at most 5% longer than the mean of the bonds in the metals Sr and Ca, so the crystal's bonding may well be three-dimensional after all."]}, "run_times": {"relaxation_and_ground_state": ["The learned potential PET-MAD, first guess at the structure, which DFT may not use (20 atoms): 7 s on 4 vCPUs (AMD EPYC).", "Our DFT code, r²SCAN+rVV10 single point, 3 runs (20 atoms): from 15 s (48 k-points, light settings) to 64 s (48 k-points, spin-polarised, light settings) on 16 vCPUs (Intel Xeon), summing to 1.9 min.", "Our DFT code, r²SCAN+rVV10 relaxation, 2 runs (20 atoms): 61 s (48 k-points, 6 steps) and 62 s (108 k-points, 4 steps) on 16 vCPUs (Intel Xeon).", "Our DFT code, r²SCAN+rVV10 single point with band energies (20 atoms, 64 k-points, bands at 78 k-points): 1.7 min on 16 vCPUs (Intel Xeon).", "Our DFT code, r²SCAN+rVV10 single point with density of states (20 atoms, 30 k-points, 240-point k-mesh for the density of states): 45 s on 16 vCPUs (Intel Xeon).", "Our DFT code, r²SCAN+rVV10+SOC single point with density of states (20 atoms, 30 k-points, 240-point k-mesh for the density of states): 2.0 min on 16 vCPUs (Intel Xeon).", "Together these used 2.2 vCPU-hours."]}}